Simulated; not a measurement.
{"formula": "BaEuCl2F2", "space_group": "P4mm", "property": "refractive index and optical absorption", "method": {"name": "r²SCAN by independent particles, moved to HSE06's gap, without excitons, local fields, phonons or spin–orbit coupling", "program": "dft", "known_error": "We have no test on magnets, and in our tests on 54 other crystals with direct gaps over 1.2 eV, it missed the refractive index measured below the gap by 3% on average."}, "notes": ["The onsets share the error of HSE06's gap. In our tests on three rock-salt chalcogenides of divalent europium, HSE06's gap was 1 to 1.5 eV narrower than the measured one, and we have no test on its other compounds.", "The remaining notes are on the crystal's structure and ground state.", "r²SCAN can make the volume of a compound of divalent Eu 5% too small.", "r²SCAN puts europium's filled 4f states too high, so the real gap may be much wider than r²SCAN's.", "r²SCAN can choose the wrong magnetic order, or give one to a crystal that really has none."], "caution": "Some of these results are doubtful; see the notes after them.", "structure": {"cell": {"a": 4.249, "c": 7.12}, "sites": [["Ba", "1a", 0, 0, 0], ["Eu", "1b", 0.5, 0.5, 0.4091], ["Cl", "1a", 0, 0, 0.5498], ["Cl", "1b", 0.5, 0.5, 0.8401], ["F", "2c", 0.5, 0, 0.2173]], "relaxed_in": "r²SCAN", "starting_structure": "a calculated one from the Open Quantum Materials Database"}, "values": {"refractive_index_at_long_wavelengths": 1.7, "electronic_permittivity": 2.89, "refractive_index_at_589_nm": 1.72, "refractive_index_at_589_nm_by_polarisation": {"across c": 1.73, "along c": 1.71}, "birefringence_at_long_wavelengths": 0.014, "birefringence_at_589_nm": 0.016, "abbe_number": 40, "onset_of_direct_absorption_at_1_per_μm_eV": 4.35, "onset_above_band_gap_eV": 1.18, "onset_of_direct_absorption_at_10_per_μm_eV": 4.62, "direct_absorption_at_589_nm_per_μm": 0, "efficiency_of_an_ideal_solar_cell_0.5_μm_thick_by_direct_absorption_percent": 1.1}, "ground_state": {"method": "r²SCAN", "program": "dft", "energy_above_hull_meV_per_atom": 18, "magnetic_order": "ferromagnetic", "kind_of_order_is_decided_in_this_method": false}, "notes_on_the_results": {"notes": ["Every transition is moved up by 2.11 eV, which makes the least direct gap 3.22 eV, as in HSE06. The band gap in HSE06 is 3.18 eV, and without phonons nothing is absorbed between the two.", "The transition across r²SCAN's least direct gap, at Γ, is weak: its Kane energy 2|p|²/m is 0.05 eV, as a mean over polarisations (0.07 across c and 0.00 along c). That is summed over the 2 transitions within about 0.03 eV of the lowest. No transition at that point up to 3.0 eV higher has a mean Kane energy of 1 eV.", "Direct absorption that is under 1 per μm, but can still matter in a thick piece, begins at the least direct gap of 3.22 eV.", "Some polarisation reaches 1 per μm at 4.33 eV, and at 4.45 eV all of them do, a spread of 0.13 eV. By axis, it is first reached at 4.33 eV across c and 4.45 eV along c.", "Up to 10 eV, the mean ε₂, smoothed by 0.1 eV, has a peak of 0.81 at 4.9 eV.", "Sunlight (AM1.5G) offers 1.1 mA/cm² above the band gap of 3.18 eV, of which a film 500 nm thick on a mirror, with no reflection at its front, absorbs 0.4. With only the radiative loss of a perfect absorber with that gap, a film's efficiency would be 1.1%. That is as uncertain as the absorption near the edge.", "The shift exceeds the gap that it corrects, so the strength of the absorption near the edge is uncertain. Where that absorption is strong, the index is uncertain too, even at long wavelengths. In a magnet one shift for all transitions is crude, and those within an ion's own shell, which colour many such crystals, are missing. r²SCAN misplaces the f levels of Eu, so the transitions from or to them are unreliable.", "The remaining notes are on the crystal's structure and ground state.", "The magnetic order is undecided, since the lowest states are too close to rank with confidence."]}, "run_times": {"this_property": ["HSE06 single point with band energies (6 atoms, 75 k-points, bands at 5 k-points, spin-polarised): 19 s on 16 vCPUs (Intel Xeon).", "r²SCAN single point with independent-particle optics (6 atoms, 288 k-points, 144-point k-mesh for the optics, 73 bands, k·p interpolation between the k-points, spin-polarised): 82 s on 4 vCPUs (Intel Xeon).", "r²SCAN single point with independent-particle optics (6 atoms, 288 k-points, 1 k-point for the optics, 27 empty bands, spin-polarised): 86 s on 4 vCPUs (Intel Xeon).", "Together these used 16 vCPU-minutes."]}}